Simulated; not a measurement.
{"formula": "MgRh2", "space_group": "P6_3/mmc", "property": "relaxed structure and formation energy", "method": {"name": "r²SCAN", "program": "dft", "known_error": "On alloys and other crystals with few anions or none in our tests, it missed measured formation enthalpies by 0.05 eV per atom and volumes by 1.5% on average. Its competing phases and elements may have used any of our builds. Put on one zero, their energies agreed within 0.13 meV per atom in nine of ten, but about one magnetic run in fifty ended in another state."}, "notes": ["A learned potential took the relaxation's first steps, and DFT finished it. No distortion of lower symmetry was looked for, except any that an order of spins or orbitals brings, so the crystal may be unstable against one.", "The hull is built from a list of measured and predicted phases of these elements, in the same method. Most of those were relaxed by a learned potential and then loosely by DFT, which in a few left the potential's cell as it was.", "In our tests the cohesive energies of 22 transition metals missed by 0.4 eV per atom on average, and a compound carries its elements' errors in proportion.", "The states at the Fermi level are averaged over about 0.1 eV.", "A label such as Rh1 counts that element's sites, in the structure's order.", "The formation energy is relative to hcp Mg and fcc Rh."], "values": {"formation_energy_eV_per_atom": -0.314, "energy_above_hull_meV_per_atom": 19, "cohesive_energy_eV_per_atom": 4.51, "band_gap_eV": 0.0, "states_at_fermi_level_per_eV_per_atom": 0.65, "unenhanced_sommerfeld_coefficient_mJ_per_K2_per_mol_of_atoms": 1.53, "density_g_per_cm3": 8.12, "volume_Å3_per_atom": 15.7, "magnetic_order": "none", "dimensions_of_bonding": 3, "is_polar": false, "nearest_neighbours_Å": {"Rh–Rh": 2.48, "Mg–Rh": 2.96}, "neighbours": {"Mg": "12 Rh (6 at 2.96, 3 at 3.00 and 3 at 3.03 Å) and 4 Mg (1 at 3.02 and 3 at 3.16 Å)", "Rh1": "6 Rh at 2.58 Å and 6 Mg at 3.00 Å [icosahedron]", "Rh2": "6 Rh (2 at 2.48, 2 at 2.58 and 2 at 2.62 Å) and 6 Mg (4 at 2.96 and 2 at 3.03 Å) [icosahedron]"}, "lowest_mixture_of_other_formulas": [{"formula": "MgRh3", "space_group": "Imm2", "share_of_atoms": 0.667, "formation_energy_eV_per_atom": -0.267, "structure_is_from": "the Materials Project"}, {"formula": "MgRh", "space_group": "Pm-3m", "share_of_atoms": 0.333, "formation_energy_eV_per_atom": -0.467, "structure_is_from": "the Materials Project"}], "energy_above_that_mixture_meV_per_atom": 19}, "structure": {"cell": {"a": 5.099, "c": 8.363}, "sites": [["Mg", "4f", "1/3", "2/3", 0.0692], ["Rh", "2a", 0, 0, 0], ["Rh", "6h", 0.8286, 0.6572, 0.25]], "relaxed_in": "r²SCAN", "before_relaxation": {"source": "a calculated one from the Alexandria database", "space_group": "P6_3/mmc", "cell": {"a": 5.147, "c": 8.449}, "sites": [["Mg", "4f", "1/3", "2/3", 0.0692], ["Rh", "2a", 0, 0, 0], ["Rh", "6h", 0.8292, 0.6584, 0.25]]}}, "notes_on_the_results": {"notes": ["Learned potentials relaxed some other structures of this formula and put them higher, and DFT didn't calculate them. The nearest is in space group Fd-3m, and is estimated to lie about 65 meV per atom higher.", "The relaxed crystal is itself among the listed phases, one built by analogy with a form of MgIr₂.", "No lower state came from starting with parallel or opposed spins."]}, "run_times": {"relaxation_and_ground_state": ["The learned potential PET-MAD, first guess at the structure, which DFT may not use (12 atoms): 17 s on 4 vCPUs (AMD EPYC).", "r²SCAN single point, 9 runs (12 atoms): from 9 s (245 k-points, light settings) to 27 s (245 k-points, spin-polarised, light settings) on 4 vCPUs (AMD EPYC), summing to 2.2 min.", "r²SCAN single point, 4 runs (spin-polarised, light settings): from 14 s (24 atoms, 120 k-points) to 29 s (12 atoms, 245 k-points) on 16 vCPUs (AMD EPYC), summing to 79 s.", "r²SCAN relaxation, 2 runs (12 atoms): 10 s (600 k-points, 4 steps) and 12 s (320 k-points, 9 steps) on 16 vCPUs (AMD EPYC).", "r²SCAN single point with band energies (12 atoms, 320 k-points, bands at 125 k-points): 10 s on 16 vCPUs (AMD EPYC).", "Together these used 40 vCPU-minutes."]}}